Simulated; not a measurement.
{"series": "Crystals in P2_13 with 4 Ni, 4 Se and 4 X in the primitive cell: Hall coefficients", "what_changes": "the element X, and at times its site or the structure's type", "about": "These values are gathered from the members' own records, and the series may have further members that aren't given here. A pair of members is compared in the methods that have both. The methods disagree on it if two put it in opposite orders, each by more than any stated margin, and it's otherwise too close to tell if one is within that margin. Signs are counted likewise. A percentage is null where the mean size is within the margin. Agreement between methods doesn't show that they're right.", "quantities": [{"quantity": "the mean weak-field Hall coefficient at 295 K, for equal mean free paths, in 1e-10 m³/C", "methods_and_checks": ["Plane-wave PAW DFT, on perfect crystals at zero pressure, some of which may really be disordered, or stable only at another pressure or temperature. The main method is r²SCAN. Every method takes the main one's 0 K lattice. The transport is semiclassical, and the scattering isn't calculated: all states are assumed to have equal paths. The mean is a third of the Hall tensor's trace, and is negative for electrons. Our Hall coefficients missed their lab check, which was fixed beforehand for equal paths. In 15 nonmagnetic compounds at room temperature, two of them silicides and none an aluminide, the main method's differed from the measured ones by a median 59%, with one sign wrong, and 5 of 14 elements' signs were wrong too. For equal times the compounds' differed by 57%, with no sign wrong. With the phonons' own scattering they differed by 39%, with no sign wrong, in the 14 that gave a value. Most of the measurements are of films or were read off figures, and three doubtful ones were left out. Other studies of three of our worst misses, which we looked for only afterwards, differ from those used by up to tenfold and lie nearer to ours, so these figures may overstate our errors up to twofold."], "members": [{"member": "NiAsSe (P2_13)", "note": "In HSE06 the program warned of a possible lower state, with a gap or unpaired spins, though true metals can get that warning too. None was searched for. The mean Hall coefficient's sign depends on the scattering: r²SCAN's for equal paths is the opposite of that for equal times, and so may be wrong. In r²SCAN its bands' parts of the mean Hall coefficient for equal paths nearly cancel, so unequal scattering could change even its sign.", "r²SCAN": 0.964, "PBEsol": 0.969, "LAK": 1.03, "HSE06": 1.18, "r²SCAN with spin–orbit coupling": 0.928}, {"member": "NiSbSe (P2_13)", "note": "In HSE06 the program warned of a possible lower state, with a gap or unpaired spins, though true metals can get that warning too. None was searched for. The mean Hall coefficient's sign depends on the scattering: r²SCAN's for equal paths is the opposite of that for equal times, and so may be wrong. In r²SCAN its bands' parts of the mean Hall coefficient for equal paths nearly cancel, so unequal scattering could change even its sign.", "r²SCAN": 3.33, "PBEsol": 3.15, "LAK": 3.61, "HSE06": 4.55, "r²SCAN with spin–orbit coupling": 3.17}, {"member": "BiNiSe (P2_13)"}]}, {"quantity": "the mean weak-field Hall coefficient at 295 K, for equal relaxation times, in 1e-10 m³/C", "methods_and_checks": ["Plane-wave PAW DFT, on perfect crystals at zero pressure, some of which may really be disordered, or stable only at another pressure or temperature. The main method is r²SCAN. Every method takes the main one's 0 K lattice. The transport is semiclassical, and the scattering isn't calculated: all states are assumed to have equal times. The mean is a third of the Hall tensor's trace, and is negative for electrons. Our Hall coefficients missed their lab check, which was fixed beforehand for equal paths. In 15 nonmagnetic compounds at room temperature, two of them silicides and none an aluminide, the main method's differed from the measured ones by a median 59%, with one sign wrong, and 5 of 14 elements' signs were wrong too. For equal times the compounds' differed by 57%, with no sign wrong. With the phonons' own scattering they differed by 39%, with no sign wrong, in the 14 that gave a value. Most of the measurements are of films or were read off figures, and three doubtful ones were left out. Other studies of three of our worst misses, which we looked for only afterwards, differ from those used by up to tenfold and lie nearer to ours, so these figures may overstate our errors up to twofold."], "members": [{"member": "NiAsSe (P2_13)", "note": "In HSE06 the program warned of a possible lower state, with a gap or unpaired spins, though true metals can get that warning too. None was searched for. The mean Hall coefficient's sign depends on the scattering: r²SCAN's for equal paths is the opposite of that for equal times, and so may be wrong. In r²SCAN its bands' parts of the mean Hall coefficient for equal paths nearly cancel, so unequal scattering could change even its sign.", "r²SCAN": -2.24, "PBEsol": -1.74, "LAK": -2.51, "HSE06": -1.95, "r²SCAN with spin–orbit coupling": -2.33}, {"member": "NiSbSe (P2_13)", "note": "In HSE06 the program warned of a possible lower state, with a gap or unpaired spins, though true metals can get that warning too. None was searched for. The mean Hall coefficient's sign depends on the scattering: r²SCAN's for equal paths is the opposite of that for equal times, and so may be wrong. In r²SCAN its bands' parts of the mean Hall coefficient for equal paths nearly cancel, so unequal scattering could change even its sign.", "r²SCAN": -5.55, "PBEsol": -4.29, "LAK": -6.23, "HSE06": -5.96, "r²SCAN with spin–orbit coupling": -5.72}, {"member": "BiNiSe (P2_13)"}]}, {"quantity": "the transverse magnetoresistance at 295 K, in 10 T and for a path of 10 nm, in %", "methods_and_checks": ["Plane-wave PAW DFT, on perfect crystals at zero pressure, some of which may really be disordered, or stable only at another pressure or temperature. The main method is r²SCAN. Every method takes the main one's 0 K lattice. The transport is semiclassical, and the scattering isn't calculated: all states are assumed to have equal paths. It's a mean over three axes at right angles, and has no lab check."], "members": [{"member": "NiAsSe (P2_13)", "note": "In HSE06 the program warned of a possible lower state, with a gap or unpaired spins, though true metals can get that warning too. None was searched for.", "r²SCAN": 1.1, "PBEsol": 1.2, "LAK": 1.0, "HSE06": 1.0, "r²SCAN with spin–orbit coupling": 1.8}, {"member": "NiSbSe (P2_13)", "note": "In HSE06 the program warned of a possible lower state, with a gap or unpaired spins, though true metals can get that warning too. None was searched for.", "r²SCAN": 1.1, "PBEsol": 1.2, "LAK": 1.1, "HSE06": 1.2, "r²SCAN with spin–orbit coupling": 1.8}, {"member": "BiNiSe (P2_13)"}]}]}